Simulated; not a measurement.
{"material": "amorphous Sn₇₄Si₁₀Al₉W₇ oxide", "nominal_atomic_percent": {"Al": 2.98, "O": 66.94, "Si": 3.31, "Sn": 24.46, "W": 2.31}, "how_its_cells_were_made": "The learned potential PET-MAD-S 1.6 cooled 6 melts of about 99 atoms (starting temperature 3200 to 3700 K) at 70 to 82 K/ps, with its pressure corrected to DFT's, to 45% of their starting temperature, and then to 300 K in a few ps. VASP, in r²SCAN+rVV10 without spin, then relaxed each glass's atoms and volume at 0 K. Springs kept the hot anions from pairing. So fast a quench leaves more disorder than a real glass has, and the composition may really crystallise or unmix.", "cell": "Number 3 of 6. One cell's values scatter about the glass's.", "atoms_in_the_cell": {"Al": 2, "O": 65, "Si": 4, "Sn": 24, "W": 2}, "structure": {"method": "A learned potential's quench, last relaxed in r²SCAN+rVV10 by our DFT code.", "cubic_cell_side_angstrom": 10.806, "positions_angstrom": {"Al": [[8.0, 0.09, 6.83], [4.33, 3.13, 0.65]], "O": [[2.04, 9.1, 2.11], [3.3, 7.97, 5.6], [0.58, 7.94, 4.11], [9.43, 6.12, 0.06], [4.18, 3.7, 2.39], [1.85, 0.9, 8.25], [8.99, 8.43, 3.59], [8.38, 3.89, 8.92], [5.22, 10.29, 1.0], [4.48, 7.6, 1.48], [5.82, 2.2, 0.95], [7.25, 8.09, 1.78], [2.35, 3.73, 8.26], [7.62, 4.18, 0.48], [3.93, 9.31, 3.69], [0.24, 5.25, 4.41], [5.34, 3.73, 8.31], [7.49, 6.45, 4.72], [0.84, 9.88, 6.21], [6.44, 5.26, 2.5], [1.39, 3.15, 3.33], [3.16, 2.4, 10.54], [9.22, 5.6, 2.78], [9.55, 7.99, 6.1], [8.33, 1.24, 10.33], [6.7, 6.6, 10.59], [4.83, 4.73, 0.11], [2.12, 7.56, 10.16], [8.17, 10.61, 2.34], [1.2, 6.3, 1.62], [6.26, 10.77, 6.46], [10.73, 0.3, 10.7], [4.01, 1.15, 3.48], [7.02, 4.2, 6.15], [9.03, 10.23, 8.01], [5.41, 0.99, 9.0], [1.89, 0.83, 1.55], [4.91, 5.41, 5.62], [0.26, 2.65, 9.49], [0.3, 5.41, 8.97], [8.85, 0.01, 5.3], [10.62, 0.12, 3.45], [4.38, 2.62, 6.09], [5.91, 7.86, 6.32], [3.76, 10.66, 6.23], [0.05, 3.68, 0.83], [6.88, 6.11, 7.97], [6.55, 9.44, 4.01], [4.57, 8.55, 9.53], [1.26, 6.82, 6.72], [3.24, 6.02, 3.38], [7.29, 9.61, 10.28], [2.6, 8.84, 7.93], [6.92, 2.16, 3.92], [2.61, 10.18, 10.3], [7.79, 1.82, 7.21], [2.54, 4.15, 5.44], [10.27, 8.1, 9.14], [10.8, 3.47, 7.15], [9.56, 2.75, 5.02], [8.82, 2.55, 2.07], [3.61, 6.3, 7.75], [10.13, 8.79, 0.78], [1.69, 1.59, 5.53], [9.33, 5.54, 6.51]], "Si": [[2.98, 8.79, 9.56], [2.72, 7.43, 7.03], [7.68, 9.18, 2.95], [0.8, 3.9, 8.56]], "Sn": [[7.97, 6.2, 1.34], [10.35, 6.85, 7.62], [9.27, 3.01, 10.68], [0.34, 7.06, 10.78], [5.8, 8.37, 0.22], [3.36, 2.86, 4.08], [3.56, 10.55, 2.13], [5.13, 9.39, 5.36], [6.44, 0.65, 10.6], [10.25, 9.44, 4.85], [4.52, 5.72, 1.92], [5.77, 1.87, 7.28], [0.42, 10.22, 1.69], [6.93, 3.28, 2.31], [6.55, 4.86, 9.52], [8.72, 3.59, 6.89], [0.64, 3.44, 5.22], [1.7, 1.21, 10.28], [3.77, 4.42, 7.09], [0.33, 4.74, 2.41], [8.74, 1.29, 3.68], [2.51, 7.8, 3.66], [9.29, 9.85, 9.88], [9.5, 6.56, 4.58]], "W": [[6.47, 6.08, 6.16], [2.09, 0.25, 6.64]]}}, "density": {"method": "The volume that VASP's r²SCAN+rVV10 gave after the learned potential's quench.", "known_error": "It was 4% from the measured density (root mean square) in 45 oxide glasses and dense films.", "g_per_cm3": 5.82}, "thermal_conductivity": {"method": "Calculated by the harmonic theory of Allen and Feldman, in r²SCAN+rVV10 without spin, by our plane-wave PAW DFT code. That relaxed the cell's atoms again at its volume, to 0.003 eV/Å, and found its force constants by perturbation theory, at 500 eV and Γ. They were interpolated to 4×4×4 wavevectors, with the long-ranged forces of the Born charges. A mode's diffusivity sums its couplings to the others by the heat flux, and we gave that sum's delta function a Gaussian's standard deviation of 1.2 meV, which is four spacings of the lower half of the modes. The modes have Bose–Einstein statistics, and the structure is frozen at every temperature. Anharmonicity, the long free paths of sound waves, any electrons' heat and a film's interfaces are left out.", "known_error": "It usually reads low, and it failed its check on films. For about 55 bulk oxide glasses at room temperature, it gave a median 0.8 of the measured value, and 0.65 to 1.1 for eight in ten. About a quarter of those were measured as diffusivities, which we multiplied by our own heat capacities. For 19 oxide and nitride films the median was 0.8 too, but that range was 0.5 to 1.6, and it predicted the changes between one laboratory's films no better than assuming none. In–Zn and In–Ga–Zn oxides read 0.45 to 0.75, and no oxide of Hf or Zr could be checked. Other temperatures are nearly unchecked, and the cold values can be much lower still, as Si₃N₄'s was at 100 K.", "at_300_k_w_per_m_k": 0.7, "along_x_y_and_z_at_300_k_w_per_m_k": [0.685, 0.709, 0.706], "by_temperature_w_per_m_k": {"100 K": 0.404, "150 K": 0.526, "200 K": 0.606, "250 K": 0.661, "300 K": 0.7, "400 K": 0.748, "500 K": 0.776, "600 K": 0.792}}, "dielectric_response": {"method": "Perturbation theory in r²SCAN+rVV10 by our DFT code, on a shifted 2×2×2 mesh, with the ions' part from the harmonic modes at Γ. One soft mode can dominate that part in a cell.", "known_error": "These weren't themselves checked against measurements. In 356 oxide cells both constants were a median 2% above those of a method in VASP, whose static constant erred by about 25% against measured oxides. That one was 1.6 to 1.8 times too high for five of nine films with much La or Zr, and only 0.4 to 0.6 of the four highest measured constants, those of Nb₂O₅, SrTa₂O₆, LaLuO₃ and a bismuth borate.", "electronic_dielectric_constant": 3.86, "static_dielectric_constant": 12.9, "mean_born_charges_e": {"Al": 2.8, "O": -1.98, "Si": 3.44, "Sn": 4.12, "W": 5.25}}, "run_times": ["r²SCAN+rVV10 relaxation, perturbation theory with a field and Allen–Feldman sums in our DFT code (97 atoms): 600 s on 16 vCPUs (AMD EPYC)."]}